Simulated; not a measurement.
{"formula": "USi3", "space_group": "Pm-3m", "property": "relaxed structure and ground state", "method": {"name": "r²SCAN+rVV10", "program": "dft", "spin_orbit_shift_from": {"band gap": "r²SCAN+rVV10+SOC", "formation energy": "r²SCAN+rVV10+SOC"}, "in_general": "The crystal is relaxed with density functional theory in a plane-wave PAW code, using r²SCAN+rVV10, with spin. That is r²SCAN, a meta-GGA functional, with the nonlocal rVV10 term for dispersion forces. DFT starts from a learned potential's guess (PET-MAD or PET-OMat) where that lies near the starting structure, and from the starting structure too where the guess goes far. A few collinear magnetic orders are tried wherever a moment survives, and the relaxation keeps the starting symmetry unless such an order lowers it. All this is at 0 K, for perfectly ordered crystals, without zero-point energy, spin–orbit coupling or a Hubbard U.", "caveats": ["The moments on uranium are the spins alone, without the orbital moment, which opposes the spin and is usually as large or larger. The real moments on uranium, and their order, may be quite different, and in many such metals they vanish.", "DFT can miss strong correlation in the 5f bands of uranium, so the real states at the Fermi level may be quite different.", "In our tests, r²SCAN's volumes for metals with moments on uranium ran from 4% too small to 7% too large."]}, "notes": ["A partly filled 5f shell has several states in r²SCAN, and a calculation can end in one that is up to 0.1 eV per atom above the lowest, with another gap and another ranking of the magnetic orders. In our tests, r²SCAN's volumes for metals with moments on uranium ran from 4% too small to 7% too large.", "The moments on uranium are the spins alone, without the orbital moment, which opposes the spin and is usually as large or larger. The real moments on uranium, and their order, may be quite different, and in many such metals they vanish.", "Uranium has no stable isotope, so this crystal is radioactive."], "caution": "Some of these results are doubtful; see the notes after them.", "values": {"volume_Å3_per_atom": 16.18, "density_g_per_cm3": 8.27, "formation_energy_eV_per_atom": -0.316, "cohesive_energy_eV_per_atom": 5.43, "band_gap_eV": 0.0, "formation_energy_with_spin_orbit_eV_per_atom": -0.346, "band_gap_with_spin_orbit_eV": 0.0, "magnetic_order": "antiferromagnetic", "net_spin_moment_μB_per_formula_unit": 0.0, "largest_atomic_spin_moment_μB": 1.03}, "structure": {"cell": {"a": 4.015}, "sites": [["U", "1a", 0, 0, 0], ["Si", "3c", 0, 0.5, 0.5]], "relaxed_in": "r²SCAN+rVV10", "starting_structure": "a measured one from the Crystallography Open Database", "before_relaxation": {"space_group": "Pm-3m", "cell": {"a": 4.036}, "sites": [["U", "1a", 0, 0, 0], ["Si", "3c", 0, 0.5, 0.5]]}}, "measured": ["Measured at an unlisted temperature: a = 4.036 Å (Fiz.-Khim. Splavov Tugoplavkikh Soedin. Toriem Uranom, page 123, 1972; COD 1539619). The relaxed volume is 1.6% smaller."], "notes_on_the_results": {"notes": ["Relaxed USi₃: space group Pm-3m, 4 atoms in the primitive cell, 16.18 Å³ per atom, 8.27 g/cm³", "Neighbours: U has 12 Si at 2.84 Å [cuboctahedron]. Si has 4 U at 2.84 Å and 8 Si at 2.84 Å [cuboctahedron].", "Formation energy: −0.316 eV per atom, from α-U (space group Cmcm) and Si (space group Fd-3m).", "Cohesive energy: 5.43 eV per atom, from free atoms. The elements' own are U 6.01, Si 4.82. U's measured enthalpy of sublimation is 5.5 eV (the OECD NEA's Chemical Thermodynamics). The method's error in an element's own can carry over to a compound's. The calculated values leave out spin–orbit coupling, which raises the cohesive energy of this crystal by 0.02 eV per atom, to 5.45. That estimate combines the change in its formation energy with those in the elements' own cohesive energies.", "Magnetism: antiferromagnetic, with no net moment. Spins are opposed in 1/3 of the U–U pairs at 4.01 Å and in 2/3 at 5.68 Å. The spins form alternating (100) layers, 4.0 Å apart. The moments within atomic spheres, whose radii are about 0.4 of each atom's shortest bond and so grow with it, are U ±1.03 μB. A first search missed these moments, which only some starts reach. DFT often gives such a metal moments that the real one lacks, so these may not be real.", "This is the lowest state found from seven collinear starts. On the structure relaxed from parallel spins, rougher runs with fewer k-points give the states these energies in meV per U, by the share of U–U pairs that are opposed: this order (1/3 at 4.00 Å), −12.6; half at 4.00 Å (0.7 μB on U), −7.0; 2/3 at 4.00 Å (0.8 μB on U), −3.7; no moments, 0. With each relaxed and with the full k-points, this state lies 23 meV per U below the state without moments.", "The fillings of the 5f orbitals in these states weren't compared, so some of the difference between them may not be a coupling of the spins. A test from parallel spins can end in the filling that they have here, and so can't rule that out.", "This order strains the crystal by up to 0.7%, which is averaged out in the structure above.", "Band gap (r²SCAN+rVV10): none, so it is a metal. The density of states at the Fermi level, averaged over about 0.1 eV, is 0.46 per eV per atom. DFT can miss strong correlation in the 5f bands of uranium, so the real states at the Fermi level may be quite different.", "In r²SCAN+rVV10 it is a metal with spin–orbit coupling and without it. The coupling raises the density of states at the Fermi level by 0.29 per eV per atom, to 0.75.", "Spin moments in μB with the coupling (and without it, on the same k-mesh), given without their signs, and started from the ground state's own along c: U 0.61 (1.07). Orbital moments aren't counted.", "In r²SCAN+rVV10 the coupling lowers the formation energy by 0.030 eV per atom, to −0.346."]}, "run_times": {"this_calculation": ["r²SCAN+rVV10 single point, 12 runs: from 3 s (4 atoms, 1,024 k-points, light settings) to 60 s (8 atoms, 432 k-points, spin-polarised, light settings) on 4 vCPUs (Intel Xeon), summing to 3.2 min.", "r²SCAN+rVV10 single point, 2 runs (spin-polarised): 18 s (16 atoms, 256 k-points, light settings) and 34 s (8 atoms, 1,728 k-points) on 16 vCPUs (AMD EPYC).", "r²SCAN+rVV10 relaxation, 3 runs (4 atoms): from 11 s (9×9×9 k-mesh, 5 steps) to 34 s (686 k-points, spin-polarised, 4 steps) on 4 vCPUs (Intel Xeon), summing to 77 s.", "r²SCAN+rVV10 relaxation, 2 runs: 13 s (4 atoms, 3,456 k-points, 4 steps) and 30 s (8 atoms, 294 k-points, spin-polarised, 6 steps) on 16 vCPUs (AMD EPYC).", "r²SCAN+rVV10 single point with band energies (8 atoms, 1,728 k-points, bands at 160 k-points, spin-polarised): 41 s on 16 vCPUs (Intel Xeon).", "r²SCAN+rVV10 single point with density of states (8 atoms, 144 k-points, 1,152-point k-mesh for the density of states, spin-polarised): 12 s on 16 vCPUs (Intel Xeon).", "r²SCAN+rVV10+SOC single point with density of states (8 atoms, 144 k-points, 1,152-point k-mesh for the density of states): 69 s on 16 vCPUs (AMD EPYC).", "Together these used 76 vCPU-minutes."]}}